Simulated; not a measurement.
{"material": "amorphous SiO₂/largely crystalline HfO₂ with an oxide layer of 75% Ti and 25% Lu", "family": "dipole layers between amorphous silica and largely crystalline hafnia", "design": {"dopant": "Ti", "codopant": "Lu", "share": 25}, "added_cations_1e14_per_cm2": {"Lu": 1.81, "Ti": 5.44}, "method": "Learned potentials made this structure. NEP89 quenched the two films, and PET-MAD relaxed them, and then, with every mass set to 25 u, melted the middle of the stack at 5000 K, held it at 3200 K for 4.5 ps, cooled it to 1400 K in 9 ps and then to 100 K, and relaxed it. r²SCAN at 500 eV (PAW, Γ point, dipole correction) then relaxed it for up to 12 steps, towards 0.12 eV/Å. Atoms tagged 0 stayed where the potentials put them, and those tagged 2 moved as one body. The undoped stacks' and crystalline oxides' values were calculated beforehand in the DFT code, with the same PAW files. A threshold shift is the vacuum step of a blank, which is the same stack with a layer of HfO₂, less this stack's.", "check_against_measurements": "This method missed its check: for six elements, differences between mean shifts were 0.32 V off, where 0.25 was allowed and predicting no change gives 0.44. That supports a large change's direction, and not its size. The other quantities are unchecked. No measured shift was compared for Lu. Measured with Ti alone, in other stacks: about +0.25 V for 1 nm of its oxide (Maeng et al., Applied Physics Letters 96, 082905, 2010).", "limits": "There is no silicon channel, gate metal or fixed charge, and the layer was put at the interface by hand. The potentials have no explicit long-range electrostatics. PET-MAD's energies favour large dipoles more than r²SCAN's do, so it probably exaggerates differences between layers. The slab's free faces can set its gap. The melt's height is fixed by an assumed volume for each oxide, which the added thickness mostly repeats.", "note": "This is one small glass. Its step scatters from glass to glass by 0.6 to 1.2 V, depending on the layer, so only the mean of many is a prediction. A state's shares are as the DFT code divides it among the atoms, and another division would give other shares.", "zero_of_the_shifts": "The blank only adds HfO₂ to HfO₂, which should shift nothing, yet its vacuum step lies 0.26 ± 0.05 V from that of the stack with no layer, for an unknown cause. So the zero of these shifts is unsure by about that much, and those from the blank were mostly more negative than the measured ones. This layer's mean shift is negative from the blank and positive from the stack with no layer, so the calculation doesn't show which way it moves a threshold.", "threshold_shift_of_all_cells_V": {"mean": -0.099, "standard_error": 0.064, "cells": 126, "mean_from_the_stack_with_no_layer": 0.167}, "r2SCAN": {"vacuum_step_hafnia_less_silica_eV": -2.001, "slab_gap_eV": 2.574, "highest_filled_state_shares": {"O": 0.93, "Si": 0.0, "Hf": 0.05, "Ti": 0.0, "Lu": 0.02}, "lowest_empty_state_shares": {"O": 0.2, "Si": 0.0, "Hf": 0.03, "Ti": 0.78, "Lu": 0.0}, "threshold_shift_V": 0.143, "largest_force_left_eV_per_angstrom": 0.067, "dopants": {"Lu": {"effective_coordination_number": 4.93, "oxygen_bond_angstrom": 2.18, "share_of_its_oxygens_on_Si": 0.27, "share_of_its_oxygens_on_Hf": 0.45}, "Ti": {"effective_coordination_number": 4.07, "oxygen_bond_angstrom": 1.841, "share_of_its_oxygens_on_Si": 0.19, "share_of_its_oxygens_on_Hf": 0.52}}, "Si_O_Si_bridges": 45, "oxygens_on_one_Si": 6, "O_O_bonds": 0}, "structure_from_the_learned_potentials": {"cell_angstrom": [10.5, 10.5, 29.0], "elements": "O O Si O Si O O O O O Si Si O O O O O O O Si O O Si O O O O O Si O O O O Si O Si O Si O O Si O O O Si O O O Si O Si Si Si Si Si O O O O O O O O O Si Si Si Si O Si O Si Hf O O O Hf Hf O O O O O O Hf Hf O O O O O O O O O O O O O O O Hf Hf O O Hf Hf O O Hf Hf O O O Hf O O Hf Hf Hf O Hf O O O O O Hf O O Hf Hf O Hf O O O O Hf Hf O O Hf Hf Ti Ti O Ti O Ti O O O O Ti O O Lu O O Ti O Lu O O O O", "tags": "00010011011110000011101100110101000001010110010010111111110011111000000011221221212122212111122122222211211112222122112211212112221121111212111211111111111111111111111", "positions_angstrom": [[3.497, 2.172, 6.241], [4.709, 10.22, 8.568], [0.591, 2.062, 8.603], [7.448, 2.579, 9.172], [2.102, 1.363, 6.251], [1.678, 7.81, 5.143], [0.804, 1.946, 10.193], [3.654, 4.254, 12.4], [9.574, 1.588, 8.259], [8.617, 0.673, 10.536], [6.966, 4.001, 9.685], [9.374, 5.273, 11.429], [5.659, 3.815, 10.641], [1.025, 2.388, 5.585], [9.637, 4.157, 6.334], [4.038, 8.484, 5.795], [7.383, 0.137, 8.21], [5.687, 0.768, 6.401], [4.661, 7.979, 10.868], [4.677, 4.869, 11.333], [10.235, 6.013, 10.234], [10.448, 8.305, 8.876], [4.58, 1.015, 9.531], [8.084, 4.684, 10.607], [1.365, 6.654, 7.523], [8.922, 6.267, 7.954], [8.24, 7.724, 10.113], [2.317, 7.793, 9.794], [2.509, 8.99, 5.901], [9.102, 9.247, 12.153], [2.26, 10.498, 5.376], [3.179, 1.037, 10.274], [4.19, 7.248, 8.172], [8.236, 1.189, 9.078], [9.948, 6.637, 5.608], [6.011, 10.142, 7.542], [7.526, 5.428, 5.914], [3.801, 7.181, 9.74], [5.747, 3.474, 6.316], [4.716, 10.063, 12.71], [4.978, 2.168, 6.855], [8.857, 6.536, 12.364], [10.103, 4.198, 12.317], [4.911, 2.234, 8.498], [9.001, 5.64, 6.462], [6.828, 8.246, 12.304], [5.216, 6.1, 6.276], [1.629, 1.094, 7.799], [1.83, 1.123, 11.155], [0.963, 3.523, 7.962], [5.412, 7.539, 12.236], [9.459, 7.063, 9.251], [5.66, 0.807, 12.293], [3.48, 2.832, 13.136], [8.302, 7.914, 11.738], [3.837, 5.632, 10.188], [5.567, 5.922, 12.2], [2.156, 2.162, 12.413], [6.573, 4.87, 8.368], [2.074, 9.091, 7.454], [7.201, 0.662, 12.758], [5.709, 0.939, 10.682], [9.828, 1.038, 12.932], [4.901, 2.076, 12.969], [8.658, 0.317, 12.1], [6.244, 4.941, 6.761], [4.938, 7.596, 6.803], [1.471, 7.997, 8.449], [6.199, 8.6, 7.076], [1.042, 6.544, 5.924], [1.518, 5.007, 5.641], [0.704, 3.779, 6.36], [10.093, 9.135, 19.728], [4.678, 5.181, 20.204], [6.348, 6.497, 22.042], [9.848, 3.974, 21.852], [6.464, 3.671, 19.818], [8.097, 5.382, 22.334], [8.093, 9.261, 23.788], [6.625, 7.273, 18.932], [6.348, 3.972, 21.85], [7.999, 5.001, 20.056], [2.847, 6.496, 22.044], [10.101, 9.19, 14.638], [4.597, 5.382, 22.334], [1.096, 0.134, 22.32], [8.1, 6.822, 23.854], [8.104, 10.066, 20.178], [9.846, 1.253, 22.034], [4.722, 2.359, 16.674], [8.163, 2.372, 20.132], [1.092, 5.106, 20.227], [4.52, 2.698, 19.614], [4.595, 9.262, 23.792], [4.597, 6.821, 23.857], [8.401, 7.195, 16.513], [6.344, 9.225, 21.838], [4.595, 4.008, 23.803], [9.847, 6.499, 22.032], [4.595, 1.566, 23.849], [9.847, 9.228, 21.836], [6.348, 7.971, 23.424], [4.698, 6.407, 18.559], [6.414, 10.304, 18.206], [2.847, 9.222, 21.838], [8.122, 6.072, 18.001], [9.933, 3.54, 19.765], [1.178, 2.636, 19.858], [9.611, 2.3, 18.002], [1.096, 5.382, 22.333], [9.847, 7.97, 23.419], [1.098, 4.008, 23.805], [1.096, 1.565, 23.851], [2.305, 3.328, 17.418], [2.847, 7.971, 23.425], [2.846, 1.249, 22.032], [9.429, 9.99, 17.959], [4.87, 1.164, 18.378], [9.847, 2.715, 23.432], [6.346, 2.714, 23.43], [2.986, 2.974, 14.642], [2.722, 1.648, 16.155], [8.095, 4.008, 23.806], [4.819, 6.898, 16.563], [2.845, 3.972, 21.849], [1.252, 7.882, 20.313], [3.036, 0.484, 17.998], [4.595, 0.133, 22.318], [1.092, 6.821, 23.854], [6.346, 1.249, 22.036], [8.194, 0.95, 18.596], [2.705, 3.787, 19.578], [8.096, 1.566, 23.852], [2.578, 9.433, 19.529], [1.022, 0.005, 20.213], [5.986, 4.809, 18.046], [9.505, 7.346, 18.95], [1.095, 9.26, 23.791], [0.917, 6.576, 18.814], [8.097, 0.136, 22.319], [4.626, 10.466, 20.148], [3.94, 0.133, 15.454], [6.165, 9.038, 19.755], [2.847, 2.715, 23.428], [4.646, 6.138, 14.998], [0.678, 10.172, 13.714], [9.981, 4.897, 18.207], [9.515, 3.443, 16.521], [4.241, 8.145, 19.376], [3.872, 9.415, 14.193], [2.952, 5.631, 15.086], [2.784, 5.608, 18.296], [1.282, 8.695, 18.102], [1.337, 10.285, 11.83], [6.136, 3.635, 16.597], [5.612, 4.591, 15.168], [6.72, 2.348, 18.099], [0.168, 2.832, 13.754], [0.913, 6.524, 16.723], [7.923, 4.378, 16.66], [1.864, 5.004, 16.387], [1.187, 1.018, 14.964], [10.094, 8.4, 16.517], [2.198, 9.056, 14.01], [0.506, 4.11, 15.539], [9.052, 2.478, 15.188], [4.74, 7.666, 13.763]]}, "structure_after_r2SCAN": {"cell_angstrom": [10.5, 10.5, 29.0], "elements": "O O Si O Si O O O O O Si Si O O O O O O O Si O O Si O O O O O Si O O O O Si O Si O Si O O Si O O O Si O O O Si O Si Si Si Si Si O O O O O O O O O Si Si Si Si O Si O Si Hf O O O Hf Hf O O O O O O Hf Hf O O O O O O O O O O O O O O O Hf Hf O O Hf Hf O O Hf Hf O O O Hf O O Hf Hf Hf O Hf O O O O O Hf O O Hf Hf O Hf O O O O Hf Hf O O Hf Hf Ti Ti O Ti O Ti O O O O Ti O O Lu O O Ti O Lu O O O O", "tags": "00010011011110000011101100110101000001010110010010111111110011111000000011221221212122212111122122222211211112222122112211212112221121111212111211111111111111111111111", "positions_angstrom": [[3.497, 2.172, 6.241], [4.709, 10.22, 8.568], [0.591, 2.062, 8.603], [7.453, 2.581, 9.188], [2.102, 1.363, 6.251], [1.678, 7.81, 5.143], [0.809, 1.951, 10.192], [3.637, 4.284, 12.38], [9.574, 1.588, 8.259], [8.621, 0.676, 10.538], [6.962, 4.004, 9.687], [9.359, 5.294, 11.422], [5.65, 3.816, 10.638], [1.025, 2.388, 5.585], [9.637, 4.157, 6.334], [4.038, 8.484, 5.795], [7.383, 0.137, 8.21], [5.687, 0.768, 6.401], [4.638, 8.002, 10.872], [4.674, 4.885, 11.313], [10.224, 6.02, 10.23], [10.448, 8.305, 8.876], [4.586, 1.016, 9.529], [8.064, 4.697, 10.62], [1.365, 6.654, 7.523], [8.922, 6.267, 7.954], [8.232, 7.735, 10.104], [2.309, 7.797, 9.796], [2.509, 8.99, 5.901], [9.082, 9.263, 12.153], [2.26, 10.498, 5.376], [3.194, 1.05, 10.291], [4.19, 7.248, 8.172], [8.236, 1.189, 9.078], [9.948, 6.637, 5.608], [6.011, 10.142, 7.542], [7.526, 5.428, 5.914], [3.793, 7.194, 9.735], [5.747, 3.474, 6.316], [4.727, 10.103, 12.752], [4.978, 2.168, 6.855], [8.846, 6.557, 12.356], [10.098, 4.223, 12.315], [4.911, 2.234, 8.498], [9.001, 5.64, 6.462], [6.813, 8.26, 12.294], [5.216, 6.1, 6.276], [1.629, 1.094, 7.799], [1.838, 1.141, 11.149], [0.963, 3.523, 7.962], [5.4, 7.55, 12.226], [9.454, 7.07, 9.244], [5.665, 0.842, 12.294], [3.475, 2.868, 13.118], [8.287, 7.931, 11.726], [3.834, 5.643, 10.172], [5.572, 5.939, 12.166], [2.152, 2.176, 12.414], [6.573, 4.87, 8.368], [2.074, 9.091, 7.454], [7.205, 0.698, 12.767], [5.712, 0.936, 10.684], [9.824, 1.068, 12.938], [4.898, 2.114, 12.959], [8.659, 0.335, 12.102], [6.244, 4.941, 6.761], [4.938, 7.596, 6.803], [1.471, 7.997, 8.449], [6.199, 8.6, 7.076], [1.042, 6.544, 5.924], [1.518, 5.007, 5.641], [0.704, 3.779, 6.36], [10.036, 9.227, 19.736], [4.631, 5.281, 20.205], [6.289, 6.582, 22.045], [9.789, 4.059, 21.855], [6.402, 3.767, 19.82], [8.039, 5.466, 22.337], [8.035, 9.346, 23.791], [6.56, 7.369, 18.924], [6.289, 4.057, 21.853], [7.946, 5.089, 20.048], [2.788, 6.581, 22.046], [10.123, 9.225, 14.601], [4.538, 5.467, 22.337], [1.037, 0.219, 22.323], [8.042, 6.907, 23.857], [8.049, 10.16, 20.184], [9.788, 1.338, 22.037], [4.684, 2.46, 16.678], [8.108, 2.459, 20.148], [1.034, 5.202, 20.233], [4.461, 2.79, 19.622], [4.536, 9.346, 23.794], [4.539, 6.906, 23.86], [8.381, 7.312, 16.541], [6.286, 9.31, 21.841], [4.537, 4.093, 23.806], [9.789, 6.584, 22.035], [4.536, 1.651, 23.851], [9.789, 9.313, 21.839], [6.289, 8.056, 23.427], [4.641, 6.501, 18.556], [6.362, 10.398, 18.214], [2.788, 9.307, 21.84], [8.078, 6.178, 18.009], [9.872, 3.642, 19.761], [1.116, 2.737, 19.86], [9.545, 2.407, 18.009], [1.037, 5.467, 22.336], [9.789, 8.054, 23.422], [1.039, 4.093, 23.808], [1.038, 1.65, 23.854], [2.27, 3.411, 17.413], [2.788, 8.056, 23.428], [2.788, 1.334, 22.035], [9.374, 10.086, 17.962], [4.822, 1.261, 18.38], [9.788, 2.8, 23.435], [6.288, 2.799, 23.433], [2.98, 3.018, 14.624], [2.708, 1.721, 16.146], [8.037, 4.093, 23.809], [4.753, 7.005, 16.558], [2.787, 4.057, 21.852], [1.198, 7.982, 20.307], [2.991, 0.573, 18.002], [4.537, 0.218, 22.321], [1.034, 6.906, 23.857], [6.288, 1.334, 22.039], [8.137, 1.045, 18.607], [2.647, 3.876, 19.58], [8.038, 1.651, 23.855], [2.53, 9.536, 19.524], [0.97, 0.091, 20.218], [5.918, 4.902, 18.039], [9.454, 7.428, 18.99], [1.037, 9.345, 23.793], [0.867, 6.669, 18.817], [8.038, 0.22, 22.322], [4.575, 10.56, 20.148], [3.965, 0.205, 15.505], [6.103, 9.132, 19.754], [2.788, 2.8, 23.431], [4.591, 6.203, 15.009], [0.72, 10.215, 13.702], [9.946, 4.995, 18.203], [9.464, 3.529, 16.51], [4.186, 8.24, 19.368], [3.921, 9.464, 14.254], [2.906, 5.674, 15.083], [2.734, 5.69, 18.299], [1.233, 8.791, 18.1], [1.343, 10.301, 11.828], [6.098, 3.726, 16.596], [5.576, 4.678, 15.167], [6.662, 2.444, 18.119], [0.16, 2.864, 13.755], [0.876, 6.618, 16.722], [7.879, 4.472, 16.676], [1.814, 5.08, 16.399], [1.19, 1.068, 14.957], [10.084, 8.512, 16.518], [2.245, 9.124, 14.051], [0.469, 4.169, 15.533], [9.008, 2.538, 15.189], [4.723, 7.684, 13.746]]}, "run_times": ["melt and quench of 2 cells with the learned potential PET-MAD, 64 runs (167 atoms): 2,076 to 5,847 s each on 4 vCPUs (AMD EPYC, Intel Xeon).", "r²SCAN relaxation, 128 runs (167 atoms): 122 to 1,165 s each on 16 vCPUs (AMD EPYC, Intel Xeon).", "HSE06 single point, 4 runs (167 atoms): 754 to 1,381 s each on 16 vCPUs (Intel Xeon)."]}